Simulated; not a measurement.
{"formula": "NbOF3", "space_group": "P-1", "property": "band gap", "method": {"name": "HSE06, without phonons or spin–orbit coupling, but for the values that name the coupling", "program": "dft"}, "notes": ["Coordinates of k are in the reciprocal axes of the conventional cell."], "values": {"band_gap_eV": 5.46, "gap_type": "indirect", "valence_top_at": "zone-boundary point k = (0, 0, 0.5)", "conduction_bottom_at": "zone-boundary point k = (−0.5, 0.5, 0.5)", "least_direct_gap_eV": 5.51, "least_direct_gap_at": "zone-boundary point k = (0, 0, 0.5)", "band_gap_with_spin_orbit_eV": 5.45}, "structure": {"cell": {"a": 6.024, "b": 7.624, "c": 8.673, "alpha": 101.67, "beta": 104.45, "gamma": 113.67}, "sites": [["Nb", "2i", 0.0125, 0.0351, 0.2068], ["Nb", "2i", 0.1537, 0.4075, 0.6302], ["O", "2i", 0.0585, 0.208, 0.7196], ["O", "2i", 0.0748, 0.2177, 0.4022], ["F", "2i", 0.0536, 0.1813, 0.0456], ["F", "2i", 0.1933, 0.621, 0.8015], ["F", "2i", 0.198, 0.6186, 0.488], ["F", "2i", 0.346, 0.0636, 0.2429], ["F", "2i", 0.3477, 0.0868, 0.8995], ["F", "2i", 0.5075, 0.4978, 0.6838]], "relaxed_in": "r²SCAN+rVV10", "starting_structure": "a calculated one from the Alexandria database"}, "ground_state": {"method": "r²SCAN+rVV10", "program": "dft", "energy_above_hull_meV_per_atom": 71, "band_gap_eV": 4.38, "magnetic_order": "none"}, "notes_on_the_results": {"notes": ["The gap with spin–orbit coupling is HSE06's, less the 0.01 eV that the coupling takes from the gap in r²SCAN on this structure.", "The remaining notes are on the crystal's structure and ground state.", "The crystal lies 71 meV per atom above another structure of this formula, one from our own calculations in space group Cmcm."], "on_the_method": {"known_error": "In our tests on 35 oxides of early transition metals to which it gave over 4 eV, HSE06's gap was always wider than the measured one, mostly an edge of absorption, by 1.0 eV on average."}}, "run_times": {"this_property": ["HSE06 single point with band energies (20 atoms, 18 k-points, bands at 7 k-points): 9 s on 16 vCPUs (AMD EPYC).", "r²SCAN single point (20 atoms, 36 k-points): 27 s on 4 vCPUs (Intel Xeon).", "r²SCAN single point (20 atoms, 120 k-points): 18 s on 16 vCPUs (Intel Xeon).", "r²SCAN single point with band energies, 2 runs (20 atoms, 36 k-points): 5 s (bands at 39 k-points) and 23 s (bands at 116 k-points) on 16 vCPUs.", "r²SCAN+SOC single point with band energies (20 atoms, 36 k-points, with a search for the band edges over many further k-points): 15 s on 16 vCPUs (AMD EPYC).", "Together these used 20 vCPU-minutes.", "Of these, the runs added for a study of the band edges with spin–orbit coupling (methods run: r²SCAN, r²SCAN+SOC) used 18 vCPU-minutes.", "A calculation may also rest on runs that weren't added for it."]}}